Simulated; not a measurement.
{"material": "amorphous SiO₂/largely crystalline HfO₂ with an oxide layer of Bi", "family": "dipole layers between amorphous silica and largely crystalline hafnia", "design": {"dopant": "Bi", "codopant": null, "share": 50}, "added_cations_1e14_per_cm2": {"Bi": 7.26}, "method": "Learned potentials made this structure. NEP89 quenched the two films, and PET-MAD relaxed them, and then, with every mass set to 25 u, melted the middle of the stack at 5000 K, held it at 3200 K for 4.5 ps, cooled it to 1400 K in 9 ps and then to 100 K, and relaxed it. r²SCAN at 500 eV (PAW, Γ point, dipole correction) then relaxed it for up to 12 steps, towards 0.12 eV/Å. Atoms tagged 0 stayed where the potentials put them, and those tagged 2 moved as one body. The undoped stacks' and crystalline oxides' values were calculated beforehand in the DFT code, with the same PAW files. A threshold shift is the vacuum step of a blank, which is the same stack with a layer of HfO₂, less this stack's.", "check_against_measurements": "This method missed its check: for six elements, differences between mean shifts were 0.32 V off, where 0.25 was allowed and predicting no change gives 0.44. That supports a large change's direction, and not its size. The other quantities are unchecked. No measured shift was compared for Bi.", "limits": "There is no silicon channel, gate metal or fixed charge, and the layer was put at the interface by hand. The potentials have no explicit long-range electrostatics. PET-MAD's energies favour large dipoles more than r²SCAN's do, so it probably exaggerates differences between layers. The slab's free faces can set its gap. The melt's height is fixed by an assumed volume for each oxide, which the added thickness mostly repeats.", "note": "This is one small glass. Its step scatters from glass to glass by 0.6 to 1.2 V, depending on the layer, so only the mean of many is a prediction. A state's shares are as the DFT code divides it among the atoms, and another division would give other shares.", "zero_of_the_shifts": "The blank only adds HfO₂ to HfO₂, which should shift nothing, yet its vacuum step lies 0.26 ± 0.05 V from that of the stack with no layer, for an unknown cause. So the zero of these shifts is unsure by about that much, and those from the blank were mostly more negative than the measured ones.", "threshold_shift_of_all_cells_V": {"mean": -0.673, "standard_error": 0.064, "cells": 128, "mean_from_the_stack_with_no_layer": -0.408}, "r2SCAN": {"vacuum_step_hafnia_less_silica_eV": -1.1, "slab_gap_eV": 3.373, "highest_filled_state_shares": {"O": 0.79, "Si": 0.01, "Hf": 0.03, "Bi": 0.18}, "lowest_empty_state_shares": {"O": 0.45, "Si": 0.01, "Hf": 0.05, "Bi": 0.5}, "threshold_shift_V": -0.508, "largest_force_left_eV_per_angstrom": 0.093, "dopants": {"Bi": {"effective_coordination_number": 3.55, "oxygen_bond_angstrom": 2.186, "share_of_its_oxygens_on_Si": 0.44, "share_of_its_oxygens_on_Hf": 0.6}}, "Si_O_Si_bridges": 41, "oxygens_on_one_Si": 14, "O_O_bonds": 0}, "structure_from_the_learned_potentials": {"cell_angstrom": [10.5, 10.5, 30.0], "elements": "O O O Si O Si O Si O O O Si Si O Si O Si O O Si O O O Si Si O O O Si Si O Si O Si O Si O Si O Si O O Si O Si O O O O Si O O O O O O O O O O Si O Si O Si O O O O O Si O Hf Hf O Hf O O O O O O Hf O Hf Hf O Hf O Hf O O O O O Hf Hf Hf O O Hf O Hf O O O O Hf Hf O O O Hf O O O Hf O O Hf O O O Hf O O O O O O Hf O Hf O O O Hf O O Hf O O Hf O O Bi O Bi O O O O O O Bi O O Bi Bi O Bi Bi O Bi", "tags": "11101001101000111110100100000011100101010110010010110101001111001000111022211212212212111122111211121212112121212212112221222121211121221212122111111111111111111111", "positions_angstrom": [[2.475, 5.559, 10.056], [4.355, 2.578, 14.043], [4.598, 0.548, 10.039], [3.048, 6.274, 8.655], [5.799, 5.849, 10.174], [3.704, 4.766, 6.19], [3.866, 1.414, 7.701], [5.819, 8.923, 11.716], [2.33, 9.862, 10.175], [5.513, 8.206, 5.575], [7.901, 5.959, 11.929], [8.765, 9.824, 6.508], [5.03, 0.634, 8.517], [2.208, 0.648, 5.752], [3.479, 0.054, 11.081], [6.714, 10.239, 11.98], [5.663, 7.198, 9.248], [7.363, 1.756, 13.474], [9.003, 1.828, 9.889], [8.962, 6.721, 6.699], [1.911, 7.322, 14.628], [8.94, 5.704, 7.979], [10.147, 10.12, 5.664], [1.977, 4.508, 11.222], [7.987, 1.631, 8.495], [7.657, 6.452, 5.729], [0.04, 3.918, 9.136], [5.44, 9.821, 7.626], [5.764, 9.775, 6.019], [8.961, 4.293, 8.776], [0.869, 8.999, 12.488], [7.805, 0.267, 13.072], [1.003, 1.398, 9.334], [3.611, 1.467, 6.1], [2.461, 5.691, 5.587], [0.5, 7.152, 15.423], [8.666, 0.412, 7.698], [7.571, 3.319, 13.138], [1.766, 6.825, 7.834], [1.01, 10.277, 9.322], [6.324, 6.992, 7.773], [7.926, 4.363, 9.964], [3.137, 2.576, 13.006], [6.371, 1.542, 8.568], [6.106, 6.777, 6.167], [10.313, 5.783, 14.827], [8.414, 3.063, 7.846], [5.112, 5.533, 5.764], [3.03, 1.191, 12.118], [1.471, 6.856, 6.225], [6.126, 8.441, 10.172], [10.272, 9.666, 10.164], [4.819, 0.511, 5.424], [1.709, 2.854, 13.799], [8.879, 8.308, 7.104], [3.281, 3.822, 11.909], [3.632, 4.993, 7.811], [3.628, 3.132, 5.778], [4.208, 9.326, 11.87], [9.098, 3.524, 12.633], [9.966, 9.42, 11.767], [7.381, 7.655, 16.467], [1.202, 9.896, 6.17], [1.726, 8.403, 5.69], [6.963, 5.059, 11.04], [1.096, 9.805, 7.774], [4.09, 7.516, 8.854], [7.354, 10.024, 5.691], [6.462, 3.835, 12.025], [0.918, 3.203, 11.199], [0.027, 2.509, 9.966], [10.402, 6.494, 5.957], [4.105, 9.348, 24.142], [9.362, 9.343, 24.155], [5.252, 0.595, 24.576], [3.081, 9.253, 20.51], [9.4, 4.042, 20.836], [0.325, 2.343, 22.758], [6.85, 9.663, 18.746], [5.577, 5.847, 22.758], [5.248, 4.098, 24.572], [7.38, 7.615, 20.851], [4.101, 5.844, 24.142], [8.108, 2.343, 22.572], [2.742, 5.662, 17.151], [1.443, 0.595, 23.04], [6.844, 4.086, 20.817], [0.116, 4.098, 13.685], [4.151, 7.592, 20.367], [8.105, 5.731, 20.432], [0.328, 9.344, 22.759], [8.103, 5.846, 22.571], [1.76, 0.532, 20.906], [1.885, 9.281, 18.846], [4.248, 4.018, 20.701], [1.437, 7.594, 23.036], [5.549, 3.97, 19.029], [2.948, 2.332, 20.362], [9.73, 6.111, 19.288], [2.811, 0.6, 24.515], [0.469, 0.343, 19.112], [0.005, 7.589, 24.57], [3.238, 5.775, 20.495], [5.247, 7.595, 24.573], [1.713, 4.061, 20.89], [1.303, 2.277, 19.096], [8.066, 0.595, 24.533], [0.634, 7.58, 19.031], [4.102, 2.344, 24.144], [4.2, 0.376, 20.026], [2.85, 5.841, 22.553], [9.71, 8.993, 19.207], [1.439, 4.093, 23.037], [2.856, 9.356, 22.555], [6.98, 0.649, 21.025], [5.583, 9.348, 22.763], [0.295, 4.179, 19.316], [6.881, 5.659, 18.781], [2.808, 4.096, 24.511], [9.359, 2.34, 24.154], [0.322, 5.842, 22.754], [3.136, 4.115, 16.063], [8.062, 7.595, 24.528], [6.693, 4.095, 23.054], [0.004, 4.092, 24.572], [8.865, 8.292, 11.966], [2.855, 2.342, 22.554], [9.963, 8.368, 15.312], [2.808, 7.597, 24.505], [6.646, 2.191, 18.972], [8.005, 9.545, 20.36], [6.09, 3.855, 16.88], [9.357, 5.841, 24.153], [9.04, 3.242, 18.518], [8.061, 4.094, 24.528], [8.111, 9.352, 22.572], [8.157, 2.397, 20.378], [0.009, 0.592, 24.575], [1.037, 7.051, 16.989], [6.697, 0.596, 23.057], [0.069, 0.681, 17.245], [5.582, 2.345, 22.764], [6.692, 7.596, 23.054], [0.895, 4.284, 17.342], [9.365, 0.775, 20.226], [5.334, 0.732, 18.261], [1.225, 5.455, 12.352], [1.255, 2.403, 16.392], [7.381, 4.164, 14.517], [4.171, 5.455, 18.616], [7.7, 9.792, 14.375], [1.536, 7.649, 20.893], [4.037, 2.568, 18.641], [9.957, 3.086, 15.361], [5.788, 7.362, 17.831], [1.796, 5.835, 19.077], [9.325, 0.276, 12.448], [8.5, 9.469, 16.34], [2.281, 7.517, 12.616], [4.318, 6.649, 16.35], [8.388, 4.268, 16.608], [7.906, 7.269, 13.526], [5.977, 7.777, 12.815], [5.008, 4.429, 15.052]]}, "structure_after_r2SCAN": {"cell_angstrom": [10.5, 10.5, 30.0], "elements": "O O O Si O Si O Si O O O Si Si O Si O Si O O Si O O O Si Si O O O Si Si O Si O Si O Si O Si O Si O O Si O Si O O O O Si O O O O O O O O O O Si O Si O Si O O O O O Si O Hf Hf O Hf O O O O O O Hf O Hf Hf O Hf O Hf O O O O O Hf Hf Hf O O Hf O Hf O O O O Hf Hf O O O Hf O O O Hf O O Hf O O O Hf O O O O O O Hf O Hf O O O Hf O O Hf O O Hf O O Bi O Bi O O O O O O Bi O O Bi Bi O Bi Bi O Bi", "tags": "11101001101000111110100100000011100101010110010010110101001111001000111022211212212212111122111211121212112121212212112221222121211121221212122111111111111111111111", "positions_angstrom": [[2.482, 5.562, 10.052], [4.411, 2.54, 13.956], [4.62, 0.548, 10.042], [3.048, 6.274, 8.655], [5.761, 5.796, 10.145], [3.704, 4.766, 6.19], [3.866, 1.414, 7.701], [5.841, 8.888, 11.708], [2.363, 9.844, 10.14], [5.513, 8.206, 5.575], [7.792, 5.906, 11.959], [8.765, 9.824, 6.508], [5.03, 0.634, 8.517], [2.208, 0.648, 5.752], [3.497, 0.028, 11.063], [6.786, 10.176, 11.931], [5.658, 7.166, 9.244], [7.424, 1.683, 13.426], [8.994, 1.827, 9.895], [8.962, 6.721, 6.699], [1.95, 7.232, 14.612], [8.94, 5.704, 7.979], [10.147, 10.12, 5.664], [1.998, 4.486, 11.197], [7.987, 1.631, 8.495], [7.657, 6.452, 5.729], [0.04, 3.918, 9.136], [5.44, 9.821, 7.626], [5.764, 9.775, 6.019], [8.961, 4.293, 8.776], [0.957, 8.908, 12.451], [7.863, 0.191, 13.038], [0.986, 1.376, 9.352], [3.611, 1.467, 6.1], [2.461, 5.691, 5.587], [0.507, 7.084, 15.354], [8.666, 0.412, 7.698], [7.584, 3.245, 13.067], [1.766, 6.825, 7.834], [1.019, 10.254, 9.325], [6.324, 6.992, 7.773], [7.932, 4.373, 9.957], [3.168, 2.547, 12.951], [6.371, 1.542, 8.568], [6.106, 6.777, 6.167], [10.308, 5.734, 14.739], [8.414, 3.063, 7.846], [5.112, 5.533, 5.764], [3.016, 1.152, 12.098], [1.471, 6.856, 6.225], [6.143, 8.389, 10.173], [10.306, 9.597, 10.163], [4.819, 0.511, 5.424], [1.752, 2.842, 13.749], [8.879, 8.308, 7.104], [3.311, 3.782, 11.842], [3.632, 4.993, 7.811], [3.628, 3.132, 5.778], [4.236, 9.311, 11.853], [9.104, 3.484, 12.554], [10.033, 9.315, 11.764], [7.422, 7.563, 16.428], [1.202, 9.896, 6.17], [1.726, 8.403, 5.69], [6.918, 5.003, 11.019], [1.096, 9.805, 7.774], [4.09, 7.516, 8.854], [7.354, 10.024, 5.691], [6.458, 3.73, 11.957], [0.916, 3.2, 11.195], [0.019, 2.502, 9.966], [10.402, 6.494, 5.957], [4.111, 9.232, 24.045], [9.367, 9.227, 24.058], [5.257, 0.479, 24.479], [3.067, 9.138, 20.414], [9.407, 3.916, 20.734], [0.331, 2.227, 22.661], [6.862, 9.567, 18.64], [5.583, 5.731, 22.66], [5.253, 3.982, 24.475], [7.384, 7.5, 20.74], [4.107, 5.729, 24.045], [8.113, 2.227, 22.474], [2.766, 5.607, 17.055], [1.448, 0.479, 22.943], [6.846, 3.971, 20.718], [0.123, 4.038, 13.618], [4.138, 7.483, 20.27], [8.112, 5.61, 20.339], [0.334, 9.229, 22.662], [8.108, 5.731, 22.474], [1.755, 0.415, 20.808], [1.87, 9.171, 18.749], [4.256, 3.901, 20.617], [1.443, 7.478, 22.939], [5.55, 3.86, 18.94], [2.953, 2.217, 20.267], [9.736, 6.004, 19.214], [2.817, 0.484, 24.418], [0.472, 0.241, 19.02], [0.01, 7.474, 24.473], [3.241, 5.657, 20.403], [5.253, 7.48, 24.476], [1.723, 3.962, 20.792], [1.31, 2.173, 19.01], [8.071, 0.48, 24.436], [0.627, 7.474, 18.945], [4.108, 2.229, 24.047], [4.197, 0.254, 19.929], [2.856, 5.726, 22.456], [9.7, 8.892, 19.097], [1.444, 3.977, 22.94], [2.862, 9.24, 22.458], [6.981, 0.539, 20.923], [5.588, 9.232, 22.666], [0.309, 4.081, 19.223], [6.908, 5.531, 18.675], [2.814, 3.98, 24.414], [9.365, 2.225, 24.057], [0.328, 5.726, 22.657], [3.171, 4.068, 15.977], [8.068, 7.48, 24.431], [6.699, 3.98, 22.956], [0.01, 3.976, 24.475], [8.955, 8.168, 11.98], [2.861, 2.227, 22.457], [10.001, 8.323, 15.239], [2.814, 7.481, 24.408], [6.648, 2.077, 18.864], [8.004, 9.436, 20.26], [6.111, 3.765, 16.784], [9.362, 5.725, 24.056], [9.032, 3.155, 18.409], [8.067, 3.978, 24.43], [8.117, 9.237, 22.475], [8.152, 2.279, 20.281], [0.014, 0.476, 24.478], [1.015, 6.959, 16.922], [6.703, 0.48, 22.96], [0.065, 0.617, 17.162], [5.587, 2.229, 22.667], [6.698, 7.48, 22.957], [0.899, 4.183, 17.252], [9.361, 0.667, 20.12], [5.331, 0.619, 18.165], [1.27, 5.431, 12.337], [1.254, 2.313, 16.295], [7.381, 4.082, 14.446], [4.183, 5.339, 18.527], [7.73, 9.718, 14.337], [1.528, 7.552, 20.804], [4.039, 2.45, 18.552], [9.969, 3.019, 15.27], [5.816, 7.273, 17.785], [1.802, 5.74, 18.987], [9.395, 0.171, 12.447], [8.529, 9.385, 16.305], [2.366, 7.428, 12.608], [4.324, 6.63, 16.316], [8.377, 4.21, 16.554], [7.906, 7.219, 13.532], [5.975, 7.768, 12.834], [5.049, 4.366, 14.969]]}, "run_times": ["melt and quench of 2 cells with the learned potential PET-MAD, 64 runs (164 atoms): 2,056 to 6,137 s each on 4 vCPUs (AMD EPYC, Intel Xeon).", "r²SCAN relaxation, 128 runs (164 atoms): 102 to 1,683 s each on 16 vCPUs (AMD EPYC, Intel Xeon).", "HSE06 single point, 4 runs (164 atoms): 392 to 1,036 s each on 16 vCPUs (AMD EPYC, Intel Xeon)."]}